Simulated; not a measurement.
{"material": "amorphous SiO₂/largely crystalline HfO₂ with an oxide layer of 75% Ga and 25% Ge", "family": "dipole layers between amorphous silica and largely crystalline hafnia", "design": {"dopant": "Ge", "codopant": "Ga", "share": 75}, "added_cations_1e14_per_cm2": {"Ga": 5.44, "Ge": 1.81}, "method": "Learned potentials made this structure. NEP89 quenched the two films, and PET-MAD relaxed them, and then, with every mass set to 25 u, melted the middle of the stack at 5000 K, held it at 3200 K for 4.5 ps, cooled it to 1400 K in 9 ps and then to 100 K, and relaxed it. r²SCAN at 500 eV (PAW, Γ point, dipole correction) then relaxed it for up to 12 steps, towards 0.12 eV/Å. Atoms tagged 0 stayed where the potentials put them, and those tagged 2 moved as one body. The undoped stacks' and crystalline oxides' values were calculated beforehand in the DFT code, with the same PAW files. A threshold shift is the vacuum step of a blank, which is the same stack with a layer of HfO₂, less this stack's.", "check_against_measurements": "This method missed its check: for six elements, differences between mean shifts were 0.32 V off, where 0.25 was allowed and predicting no change gives 0.44. That supports a large change's direction, and not its size. The other quantities are unchecked. No measured shift was compared for Ga. No measured shift was compared for Ge.", "limits": "There is no silicon channel, gate metal or fixed charge, and the layer was put at the interface by hand. The potentials have no explicit long-range electrostatics. PET-MAD's energies favour large dipoles more than r²SCAN's do, so it probably exaggerates differences between layers. The slab's free faces can set its gap. The melt's height is fixed by an assumed volume for each oxide, which the added thickness mostly repeats.", "note": "This is one small glass. Its step scatters from glass to glass by 0.6 to 1.2 V, depending on the layer, so only the mean of many is a prediction. A state's shares are as the DFT code divides it among the atoms, and another division would give other shares.", "zero_of_the_shifts": "The blank only adds HfO₂ to HfO₂, which should shift nothing, yet its vacuum step lies 0.26 ± 0.05 V from that of the stack with no layer, for an unknown cause. So the zero of these shifts is unsure by about that much, and those from the blank were mostly more negative than the measured ones.", "threshold_shift_of_all_cells_V": {"mean": 0.175, "standard_error": 0.072, "cells": 128, "mean_from_the_stack_with_no_layer": 0.44}, "r2SCAN": {"vacuum_step_hafnia_less_silica_eV": -0.252, "slab_gap_eV": 3.286, "highest_filled_state_shares": {"O": 0.96, "Si": 0.0, "Hf": 0.04, "Ga": 0.0, "Ge": 0.0}, "lowest_empty_state_shares": {"O": 0.58, "Si": 0.03, "Hf": 0.09, "Ga": 0.26, "Ge": 0.03}, "threshold_shift_V": -1.336, "largest_force_left_eV_per_angstrom": 0.073, "dopants": {"Ga": {"effective_coordination_number": 4.32, "oxygen_bond_angstrom": 1.892, "share_of_its_oxygens_on_Si": 0.26, "share_of_its_oxygens_on_Hf": 0.68}, "Ge": {"effective_coordination_number": 5.1, "oxygen_bond_angstrom": 1.849, "share_of_its_oxygens_on_Si": 0.2, "share_of_its_oxygens_on_Hf": 0.8}}, "Si_O_Si_bridges": 42, "oxygens_on_one_Si": 12, "O_O_bonds": 0}, "structure_from_the_learned_potentials": {"cell_angstrom": [10.5, 10.5, 29.0], "elements": "O Si O O Si O O O O O O O Si Si O O Si Si O O Si O O O O O O Si Si O Si Si O Si Si Si O Si O O O Si Si O O O O O Si Si O O Si Si O O O O O O Si O O O O Si O O O O Si O O O O Hf O O Hf O O O O O O O Hf O O O O O O Hf O O O O Hf O O O Hf Hf O O Hf Hf O O O O O O O O Hf O Hf O Hf Hf O Hf O Hf O Hf O Hf Hf O Hf O O Hf O Hf Hf O O Hf O Hf O O Ga O Ga O O O Ga O Ga O O Ge O Ge O O O Ga Ga", "tags": "111010100010011100000100100111111011000101011111000100100001010010110010122222112211112221212122112212111122211111121222122221212111212122211211111111111111111111111", "positions_angstrom": [[2.765, 5.485, 10.252], [3.593, 5.952, 13.655], [9.69, 2.27, 11.395], [10.174, 3.996, 5.383], [5.105, 2.543, 11.373], [6.128, 1.006, 5.86], [5.565, 1.372, 10.324], [4.032, 7.667, 8.484], [0.287, 7.834, 7.698], [8.171, 8.088, 8.048], [2.454, 8.226, 15.187], [9.475, 1.37, 5.774], [5.433, 10.312, 6.755], [2.909, 4.003, 9.619], [9.905, 8.562, 10.034], [1.245, 10.352, 14.212], [9.619, 8.668, 8.448], [2.504, 10.096, 7.016], [2.319, 4.42, 5.761], [2.261, 8.677, 6.214], [0.765, 8.012, 6.154], [6.985, 6.922, 10.181], [1.303, 0.606, 6.644], [10.314, 9.224, 5.543], [8.812, 7.354, 12.09], [5.412, 8.695, 6.437], [7.575, 3.194, 5.684], [2.179, 6.685, 11.082], [5.294, 6.837, 16.098], [6.325, 3.544, 11.734], [7.244, 7.166, 11.779], [8.579, 1.068, 11.351], [10.005, 4.378, 10.042], [4.936, 7.294, 7.18], [6.018, 4.538, 12.974], [0.311, 3.378, 10.996], [6.409, 2.52, 7.987], [6.594, 1.3, 9.048], [6.242, 6.45, 7.627], [4.05, 3.315, 10.489], [8.523, 5.543, 8.606], [10.188, 7.856, 11.467], [10.264, 0.127, 6.428], [8.039, 1.076, 9.771], [1.599, 3.075, 9.968], [2.296, 5.516, 14.471], [6.157, 3.676, 14.374], [6.476, 8.492, 12.25], [9.132, 2.937, 6.091], [0.816, 5.0, 6.015], [6.099, 10.469, 8.238], [2.336, 8.114, 10.398], [6.217, 2.586, 6.362], [9.75, 4.507, 8.48], [0.603, 6.524, 11.298], [9.269, 3.171, 7.695], [0.504, 5.069, 7.613], [4.152, 6.164, 6.303], [0.719, 6.55, 5.45], [4.52, 9.496, 10.445], [3.755, 4.588, 6.534], [6.833, 5.89, 12.725], [2.544, 9.824, 8.608], [3.454, 4.271, 8.098], [0.563, 8.63, 12.645], [7.463, 6.754, 8.62], [4.652, 1.699, 12.707], [7.229, 0.848, 12.207], [3.888, 0.28, 6.614], [4.923, 3.544, 6.035], [3.452, 8.814, 9.477], [9.679, 10.195, 7.89], [3.286, 2.607, 18.133], [2.804, 2.506, 21.597], [0.079, 2.498, 21.792], [4.208, 7.748, 22.087], [2.837, 0.75, 23.548], [8.088, 0.75, 23.549], [4.745, 2.032, 14.921], [9.308, 1.082, 14.69], [0.072, 5.995, 21.796], [8.082, 4.249, 23.563], [8.797, 3.83, 15.689], [0.633, 8.288, 16.936], [8.496, 1.538, 17.004], [5.676, 8.413, 16.133], [9.455, 4.245, 22.088], [2.832, 4.247, 23.558], [0.398, 0.743, 23.607], [5.625, 2.509, 16.769], [2.796, 5.992, 21.6], [4.663, 4.177, 19.851], [8.046, 5.993, 21.602], [8.687, 2.454, 19.081], [8.055, 2.509, 21.602], [0.079, 9.493, 21.788], [8.393, 9.358, 17.578], [6.403, 6.538, 19.164], [1.546, 2.498, 23.18], [8.085, 7.746, 23.553], [7.288, 3.977, 18.379], [5.644, 7.753, 23.617], [8.174, 5.826, 19.471], [1.995, 3.231, 16.862], [8.98, 9.154, 14.641], [9.272, 4.208, 19.985], [4.208, 4.249, 22.087], [6.797, 2.501, 23.184], [5.325, 9.497, 21.796], [0.904, 1.246, 16.676], [2.898, 9.644, 17.901], [3.616, 0.394, 15.594], [3.879, 7.651, 20.011], [6.189, 0.303, 14.922], [5.891, 9.359, 18.959], [0.394, 7.746, 23.612], [5.533, 10.186, 11.987], [5.648, 0.749, 23.61], [9.46, 7.744, 22.084], [5.641, 4.249, 23.616], [7.696, 9.89, 19.484], [4.214, 0.751, 22.084], [2.833, 7.746, 23.555], [6.792, 5.998, 23.188], [5.33, 2.502, 21.795], [7.954, 10.371, 15.813], [5.322, 6.001, 21.801], [4.016, 9.553, 19.435], [2.803, 9.496, 21.599], [6.968, 3.991, 16.357], [4.584, 6.042, 19.171], [9.306, 0.707, 19.875], [1.545, 9.493, 23.18], [1.475, 5.262, 17.074], [8.055, 9.496, 21.6], [5.098, 2.445, 18.91], [0.391, 4.245, 23.614], [9.465, 0.745, 22.082], [6.795, 9.498, 23.182], [4.302, 0.931, 19.965], [6.582, 5.886, 16.189], [1.541, 5.993, 23.184], [9.015, 7.834, 19.719], [1.836, 10.016, 16.323], [9.528, 10.381, 11.974], [4.073, 9.473, 13.313], [10.056, 4.969, 16.681], [4.649, 6.672, 14.606], [1.459, 6.778, 15.891], [9.164, 6.202, 17.711], [3.314, 3.188, 15.388], [10.286, 3.263, 17.64], [2.285, 8.873, 13.426], [4.4, 4.813, 12.859], [9.635, 7.999, 17.91], [0.883, 4.038, 12.338], [0.662, 3.203, 15.14], [9.889, 2.234, 16.018], [2.971, 6.997, 12.522], [10.07, 10.117, 13.632], [4.242, 6.344, 17.238], [6.924, 1.34, 19.185], [10.395, 5.984, 15.072], [4.765, 9.535, 15.066], [0.682, 4.647, 13.999]]}, "structure_after_r2SCAN": {"cell_angstrom": [10.5, 10.5, 29.0], "elements": "O Si O O Si O O O O O O O Si Si O O Si Si O O Si O O O O O O Si Si O Si Si O Si Si Si O Si O O O Si Si O O O O O Si Si O O Si Si O O O O O O Si O O O O Si O O O O Si O O O O Hf O O Hf O O O O O O O Hf O O O O O O Hf O O O O Hf O O O Hf Hf O O Hf Hf O O O O O O O O Hf O Hf O Hf Hf O Hf O Hf O Hf O Hf Hf O Hf O O Hf O Hf Hf O O Hf O Hf O O Ga O Ga O O O Ga O Ga O O Ge O Ge O O O Ga Ga", "tags": "111010100010011100000100100111111011000101011111000100100001010010110010122222112211112221212122112212111122211111121222122221212111212122211211111111111111111111111", "positions_angstrom": [[2.731, 5.463, 10.214], [3.582, 5.938, 13.556], [9.704, 2.262, 11.406], [10.174, 3.996, 5.383], [5.078, 2.524, 11.327], [6.128, 1.006, 5.86], [5.55, 1.344, 10.3], [4.032, 7.667, 8.484], [0.287, 7.834, 7.698], [8.171, 8.088, 8.048], [2.472, 8.251, 15.107], [9.475, 1.37, 5.774], [5.433, 10.312, 6.755], [2.884, 3.983, 9.593], [9.883, 8.552, 10.026], [1.196, 10.363, 14.118], [9.619, 8.668, 8.448], [2.504, 10.096, 7.016], [2.319, 4.42, 5.761], [2.261, 8.677, 6.214], [0.765, 8.012, 6.154], [6.954, 6.923, 10.163], [1.303, 0.606, 6.644], [10.314, 9.224, 5.543], [8.78, 7.325, 12.064], [5.412, 8.695, 6.437], [7.575, 3.194, 5.684], [2.13, 6.668, 11.021], [5.256, 6.841, 15.956], [6.304, 3.527, 11.653], [7.212, 7.159, 11.761], [8.577, 1.075, 11.326], [9.99, 4.348, 10.036], [4.936, 7.294, 7.18], [5.983, 4.516, 12.894], [0.325, 3.35, 10.964], [6.409, 2.52, 7.987], [6.594, 1.3, 9.048], [6.242, 6.45, 7.627], [4.024, 3.279, 10.438], [8.523, 5.543, 8.606], [10.152, 7.822, 11.444], [10.264, 0.127, 6.428], [8.046, 1.104, 9.746], [1.577, 3.039, 9.899], [2.332, 5.491, 14.429], [6.103, 3.645, 14.278], [6.46, 8.491, 12.232], [9.132, 2.937, 6.091], [0.816, 5.0, 6.015], [6.099, 10.469, 8.238], [2.302, 8.103, 10.357], [6.217, 2.586, 6.362], [9.75, 4.507, 8.48], [0.556, 6.497, 11.222], [9.269, 3.171, 7.695], [0.504, 5.069, 7.613], [4.152, 6.164, 6.303], [0.719, 6.55, 5.45], [4.515, 9.48, 10.44], [3.755, 4.588, 6.534], [6.799, 5.87, 12.676], [2.544, 9.824, 8.608], [3.454, 4.271, 8.098], [0.514, 8.581, 12.624], [7.463, 6.754, 8.62], [4.6, 1.696, 12.647], [7.228, 0.862, 12.178], [3.888, 0.28, 6.614], [4.923, 3.544, 6.035], [3.444, 8.808, 9.477], [9.679, 10.195, 7.89], [3.278, 2.759, 18.019], [2.864, 2.673, 21.389], [0.138, 2.665, 21.584], [4.268, 7.914, 21.879], [2.896, 0.916, 23.34], [8.148, 0.916, 23.34], [4.65, 2.016, 14.848], [9.269, 1.093, 14.556], [0.132, 6.161, 21.588], [8.142, 4.415, 23.355], [8.77, 3.903, 15.498], [0.604, 8.308, 16.786], [8.335, 1.66, 16.789], [5.672, 8.408, 16.006], [9.515, 4.412, 21.879], [2.892, 4.413, 23.35], [0.458, 0.91, 23.399], [5.571, 2.499, 16.648], [2.856, 6.159, 21.392], [4.651, 4.329, 19.693], [8.105, 6.159, 21.394], [8.669, 2.603, 18.979], [8.115, 2.675, 21.394], [0.139, 9.659, 21.58], [8.394, 9.48, 17.412], [6.324, 6.615, 18.893], [1.606, 2.664, 22.971], [8.145, 7.912, 23.344], [7.208, 4.029, 18.253], [5.704, 7.919, 23.409], [8.105, 5.959, 19.285], [1.902, 3.237, 16.798], [8.904, 9.174, 14.548], [9.27, 4.387, 19.783], [4.268, 4.416, 21.879], [6.857, 2.667, 22.976], [5.385, 9.664, 21.587], [0.792, 1.267, 16.59], [2.803, 9.741, 17.804], [3.543, 0.378, 15.507], [3.95, 7.821, 19.824], [6.087, 0.269, 14.737], [5.888, 9.54, 18.719], [0.454, 7.913, 23.404], [5.515, 10.186, 11.99], [5.708, 0.916, 23.402], [9.52, 7.91, 21.876], [5.701, 4.415, 23.408], [7.688, 10.04, 19.311], [4.274, 0.917, 21.875], [2.893, 7.912, 23.346], [6.852, 6.164, 22.979], [5.389, 2.668, 21.586], [7.86, 10.427, 15.663], [5.382, 6.167, 21.593], [4.022, 9.711, 19.255], [2.863, 9.663, 21.391], [6.948, 3.948, 16.223], [4.494, 6.165, 18.984], [9.331, 0.842, 19.669], [1.605, 9.66, 22.971], [1.398, 5.28, 16.975], [8.115, 9.663, 21.392], [5.116, 2.593, 18.778], [0.451, 4.411, 23.405], [9.525, 0.912, 21.874], [6.855, 9.664, 22.973], [4.311, 1.08, 19.785], [6.485, 5.824, 16.08], [1.601, 6.159, 22.975], [8.991, 7.937, 19.53], [1.74, 10.047, 16.232], [9.516, 10.36, 11.895], [4.005, 9.468, 13.222], [9.993, 5.042, 16.523], [4.659, 6.7, 14.443], [1.486, 6.786, 15.801], [9.073, 6.293, 17.504], [3.211, 3.144, 15.305], [10.185, 3.319, 17.497], [2.232, 8.883, 13.355], [4.367, 4.788, 12.758], [9.58, 8.075, 17.725], [0.957, 4.033, 12.262], [0.625, 3.201, 15.012], [9.813, 2.285, 15.869], [2.915, 6.968, 12.452], [10.022, 10.122, 13.563], [4.117, 6.43, 17.048], [6.92, 1.462, 19.095], [10.426, 6.031, 14.922], [4.665, 9.5, 14.992], [0.711, 4.656, 13.913]]}, "run_times": ["melt and quench of 2 cells with the learned potential PET-MAD, 64 runs (165 atoms): 2,608 to 5,691 s each on 4 vCPUs (AMD EPYC, Intel Xeon).", "r²SCAN relaxation, 128 runs (165 atoms): 103 to 816 s each on 16 vCPUs (AMD EPYC, Intel Xeon).", "HSE06 single point, 4 runs (165 atoms): 396 to 759 s each on 16 vCPUs (AMD EPYC)."]}